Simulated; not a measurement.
{"series": "Knocking atoms off amorphous SiO₂ with 1.4 free OH per nm², along the normal", "what_changes": "the kicked atoms", "about": "These values are gathered from the members' own records, and the series may have further members that aren't given here. A pair of members is compared in the methods that have both. The methods disagree on it if two put it in opposite orders, each by more than any stated margin, and it's otherwise too close to tell if one is within that margin. Signs are counted likewise. A percentage is null where the mean size is within the margin. Agreement between methods doesn't show that they're right.", "quantities": [{"quantity": "the least kick that takes it off, in eV", "methods_and_checks": ["Molecular dynamics in r²SCAN in VASP, on few k-points, with each threshold found to within 3%. Where surfaces are compared, each has one site, chosen for its few bonds to the host, and beside a foreign atom if any is. It needn't be the easiest site. A group's atoms all get the same velocity, and the threshold for a recoil of just one of them could be quite different. A sample was searched again in other functionals. Three thresholds in r²SCAN were checked against electron-beam damage. A threshold's largest part is the energy to free an atom, which was checked by 24 elements' cohesive energies, without zero-point or spin–orbit terms. In r²SCAN those are a mean of 0.36 eV (6%) off, and the differences between elements 0.51 eV (25%), of which 94% have the right sign. The three thresholds meet the marks that were set beforehand, and those differences miss theirs, of 20%. Neither check has a surface of this sort, so it's unchecked."], "members": [{"member": "H from atom 94, with 1 bond to O", "note": "After a weaker kick it comes back while moving fast sideways, and might then bounce off.", "r²SCAN": 7.05}, {"member": "O from atom 79, with 2 bonds to Si", "r²SCAN": 11.0}, {"member": "OH from atom 93, with 1 bond to Si", "note": "After a weaker kick it comes back while moving fast sideways, and might then bounce off.", "r²SCAN": 7.83}, {"member": "Si from atom 73, with 4 bonds to O", "note": "Its own record lists doubts.", "r²SCAN": 22.8}, {"member": "Si(OH) from atom 78, with 3 bonds to O", "note": "SiO₂(OH) leaves.", "r²SCAN": 19.4}]}, {"quantity": "the frozen removal energy, in eV", "methods_and_checks": ["In VASP, on few k-points. The energy to take the kicked atoms far away with every atom frozen, theirs and the slab's, as single points on the r²SCAN structure. The slab and the free atoms are each neutral, and each the lowest that a few starting spins led to. The other methods start from r²SCAN's electronic states, and only rVV10 has long-range dispersion. Nothing relaxes, so it's more than a desorption energy. It can't be measured."], "members": [{"member": "H from atom 94, with 1 bond to O", "r²SCAN": 5.36, "r²SCAN+rVV10": 5.37, "PBEsol": 5.62, "RPBE": 5.17, "HSE06": 5.39}, {"member": "O from atom 79, with 2 bonds to Si", "r²SCAN": 9.28, "r²SCAN+rVV10": 9.33, "PBEsol": 9.47, "RPBE": 8.58, "HSE06": 9.07}, {"member": "OH from atom 93, with 1 bond to Si", "r²SCAN": 5.85, "r²SCAN+rVV10": 5.91, "PBEsol": 6.15, "RPBE": 5.48, "HSE06": 5.81}, {"member": "Si from atom 73, with 4 bonds to O", "note": "Its own record lists doubts.", "r²SCAN": 19.47, "r²SCAN+rVV10": 19.6, "PBEsol": 19.78, "RPBE": 17.97, "HSE06": 19.54}, {"member": "Si(OH) from atom 78, with 3 bonds to O", "r²SCAN": 15.08, "r²SCAN+rVV10": 15.24, "PBEsol": 15.35, "RPBE": 13.76, "HSE06": 14.97}], "agreement": {"margin": 0.1, "all methods": {"on_each_member's_sign": {"agree": 5, "disagree": 0}, "on_each_pair's_order": {"agree": 10, "disagree": 0}}, "r²SCAN+rVV10 against r²SCAN": {"on_each_member's_sign": {"agree": 5, "disagree": 0}, "on_each_pair's_order": {"agree": 10, "disagree": 0}, "mean_difference": 0.082, "mean_absolute_difference_as_percent_of_the_mean_size": 0.7, "mean_absolute_difference_in_changes_between_members_as_percent_of_their_mean_size": 1.0}, "PBEsol against r²SCAN": {"on_each_member's_sign": {"agree": 5, "disagree": 0}, "on_each_pair's_order": {"agree": 10, "disagree": 0}, "mean_difference": 0.266, "mean_absolute_difference_as_percent_of_the_mean_size": 2.4, "mean_absolute_difference_in_changes_between_members_as_percent_of_their_mean_size": 0.7}, "RPBE against r²SCAN": {"on_each_member's_sign": {"agree": 5, "disagree": 0}, "on_each_pair's_order": {"agree": 10, "disagree": 0}, "mean_difference": -0.816, "mean_absolute_difference_as_percent_of_the_mean_size": 7.4, "mean_absolute_difference_in_changes_between_members_as_percent_of_their_mean_size": 9.5}, "HSE06 against r²SCAN": {"on_each_member's_sign": {"agree": 5, "disagree": 0}, "on_each_pair's_order": {"agree": 10, "disagree": 0}, "mean_difference": -0.052, "mean_absolute_difference_as_percent_of_the_mean_size": 0.8, "mean_absolute_difference_in_changes_between_members_as_percent_of_their_mean_size": 1.9}}}]}